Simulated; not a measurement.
{"formula": "Pb4GeTeS4", "space_group": "R3m", "property": "refractive index and optical absorption", "method": {"name": "r²SCAN+rVV10 by independent particles, moved to HSE06's gap, without excitons, local fields, phonons or spin–orbit coupling", "program": "dft", "known_error": "In our test on PbTe, whose gap spin–orbit coupling nearly closes, this method falsely made it a solar cell of 28% efficiency."}, "notes": ["If p, d or f levels of Pb and Te form a band edge, spin–orbit coupling mixes them, which can brighten a weak or forbidden transition, though not one that parity forbids, and can shrink the spread between polarisations.", "The onsets share the error of HSE06's gap. In our tests on 56 compounds of Tl, Pb or Bi, HSE06 without spin–orbit coupling missed the measured gap by 0.5 eV on average, and was usually too wide.", "Coordinates of k are in the reciprocal axes of the conventional cell.", "The remaining notes are on the crystal's structure and ground state.", "The ground state's two gaps alone don't show whether spin–orbit coupling has inverted the bands.", "Without spin–orbit coupling, the gap in r²SCAN+rVV10 of a compound of Pb, Bi or Po can be far wider than the real one, as it is in PbTe and Bi₂Te₃.", "With spin–orbit coupling a gap in r²SCAN+rVV10 is usually too narrow, unless the bands are inverted, so it needn't be nearer the real one than the gap without."], "caution": "Some of these results are doubtful; see the notes after them.", "values": {"refractive_index_at_long_wavelengths": 4.08, "electronic_permittivity": 16.7, "refractive_index_at_589_nm": 5.36, "refractive_index_at_589_nm_by_polarisation": {"across c": 5.46, "along c": 5.16}, "birefringence_at_long_wavelengths": 0.068, "birefringence_at_589_nm": 0.309, "abbe_number": null, "onset_of_direct_absorption_at_1_per_μm_eV": 1.09, "onset_above_band_gap_eV": 0.21, "onset_of_direct_absorption_at_10_per_μm_eV": 1.72, "direct_absorption_at_589_nm_per_μm": 24, "efficiency_of_an_ideal_solar_cell_0.5_μm_thick_by_direct_absorption_percent": 25.2}, "structure": {"cell": {"a": 4.194, "c": 52.036}, "sites": [["Pb", "3a", 0, 0, 0], ["Pb", "3a", 0, 0, 0.1995], ["Pb", "3a", 0, 0, 0.3997], ["Pb", "3a", 0, 0, 0.7996], ["Ge", "3a", 0, 0, 0.5928], ["Te", "3a", 0, 0, 0.29], ["S", "3a", 0, 0, 0.0965], ["S", "3a", 0, 0, 0.4964], ["S", "3a", 0, 0, 0.6966], ["S", "3a", 0, 0, 0.8962]], "relaxed_in": "r²SCAN+rVV10", "starting_structure": "a calculated one, made by putting other elements into a structure from the Materials Project or the Crystallography Open Database and relaxing it with the learned potential PET-OMat"}, "ground_state": {"method": "r²SCAN+rVV10", "program": "dft", "energy_above_hull_meV_per_atom": 52, "magnetic_order": "none"}, "notes_on_the_results": {"notes": ["Spin–orbit coupling takes much of HSE06's gap, so this spectrum, which lacks it, may be far from the real one.", "Every transition is moved up by 0.21 eV, which makes the least direct gap 0.88 eV, as in HSE06. That is also its band gap.", "The transition across r²SCAN+rVV10's least direct gap, at the zone-boundary point k = (0.5, 0, 0.5), is weak: its Kane energy 2|p|²/m is 0.88 eV, as a mean over polarisations (1.1 across c and 0.43 along c). The first transition at that point whose mean Kane energy is 1 eV or more lies 1.15 eV higher.", "Some polarisation reaches 1 per μm at 1.04 eV, and at 1.14 eV all of them do, a spread of 0.10 eV. By axis, it is first reached at 1.04 eV across c and 1.14 eV along c.", "Up to 8 eV, the mean ε₂, smoothed by 0.1 eV, has peaks of 35 at 2.9 eV and 3.9 at 7.6 eV.", "Light of 589 nm lies above the direct gap, so the index there is the real part of a complex one, which we haven't tested and which can change fast with the wavelength. The mean index rises by 0.2660 from 656 to 486 nm, for an Abbe number of 16.4, which doesn't count, since the crystal absorbs at or near those wavelengths.", "Sunlight (AM1.5G) offers 52.1 mA/cm² above the band gap of 0.88 eV, of which a film 500 nm thick on a mirror, with no reflection at its front, absorbs 46.6. With only the radiative loss of a perfect absorber with that gap, a film's efficiency would be 25.2%.", "Spin–orbit coupling, which is left out, narrows the least direct gap by 0.39 eV, and may move the onsets by as much. A solar cell's efficiency could be far from this one.", "Spin–orbit coupling may invert these bands, which would make this spectrum's edge false."]}, "run_times": {"this_property": ["HSE06 single point with band energies (10 atoms, 64 k-points, bands at 2 k-points): 41 s on 16 vCPUs (Intel Xeon).", "r²SCAN+rVV10 single point with independent-particle optics (10 atoms, 100 k-points, 103 bands, k·p interpolation between the k-points): 40 s on 4 vCPUs (AMD EPYC).", "r²SCAN+rVV10 single point with independent-particle optics (10 atoms, 100 k-points, 1 k-point for the optics, 16 empty bands): 30 s on 4 vCPUs (AMD EPYC 9R45).", "Together these used 16 vCPU-minutes."]}}